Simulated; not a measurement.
{"formula": "Ca3Au4Zn4", "space_group": "Immm", "property": "plasma frequency and Fermi velocity", "method": {"name": "r²SCAN", "program": "The DFT code and BoltzTraP2 26.3.1", "known_error": "In our tests on 28 metals, its plasma frequencies missed the measured ones by 13% in the median and were mostly too high, most of all in the magnets Fe and FeSn, at 1.7 and 2.6 times the measured."}, "notes": ["BoltzTraP2 interpolated the bands from 8680 irreducible k-points. The sums over the Fermi surface are at 300 K, without spin–orbit coupling. The plasma frequency is Drude's, unscreened. All electrons are taken to have one mean free path λ, which isn't calculated. Correlations that make electrons heavier are left out."], "structure": {"cell": {"a": 3.888, "b": 4.388, "c": 27.241}, "sites": [["Ca", "2a", 0, 0, 0], ["Ca", "4j", 0.5, 0, 0.3539], ["Au", "4i", 0, 0, 0.449], ["Au", "4j", 0.5, 0, 0.1907], ["Zn", "4i", 0, 0, 0.2542], ["Zn", "4j", 0.5, 0, 0.0972]], "relaxed_in": "r²SCAN", "starting_structure": "a calculated one from the Alexandria database"}, "values": {"plasma_frequency_eV": 4.9, "rms_fermi_velocity_1e5_m_per_s": 6.9, "resistivity_times_mean_free_path_1e-16_ohm_m2": 14.9, "lowest_plasma_frequency_eV": 4.51, "highest_plasma_frequency_eV": 5.44, "resistivity_times_mean_free_path_along_best_axis_1e-16_ohm_m2": 11.9, "resistivity_times_mean_free_path_along_worst_axis_1e-16_ohm_m2": 18.6}, "ground_state": {"method": "r²SCAN", "program": "dft", "energy_above_hull_meV_per_atom": 25, "magnetic_order": "none"}, "notes_on_the_results": {"notes": ["The plasma frequency is 5.44 eV along b, 4.69 along a and 4.51 along c, with a root mean square of 4.90. On their own k-mesh, these sums have 0.41 states per eV and atom at the Fermi level.", "The resistivity times λ is 11.9 × 10⁻¹⁶ Ω m² along b, 15.9 along a and 18.6 along c, with a harmonic mean of 14.9.", "The remaining notes are on the crystal's structure and ground state.", "The crystal lies 25 meV per atom above another structure of this formula, one built by analogy with a form of Ca₃Au₄Cd₄, in space group Immm too but with its atoms arranged differently."]}, "run_times": {"this_property": ["r²SCAN single point with band energies, 20 runs (11 atoms, 200 k-points): from 12 s (bands at 82 k-points) to 61 s (bands at 1,149 k-points) on 16 vCPUs (AMD EPYC), summing to 10 min.", "BoltzTraP2, band interpolation and Boltzmann transport, 4 runs (11 atoms, 10 bands): from 9 s (82 irreducible k-points) to 23 s (1,149 irreducible k-points) on 4 vCPUs (AMD EPYC), summing to 57 s.", "BoltzTraP2, band interpolation and Boltzmann transport, 2 runs (11 atoms, 10 bands): 60 s (3,338 irreducible k-points) and 5.7 min (8,680 irreducible k-points) on 32 vCPUs (AMD EPYC).", "Together these used 6.4 vCPU-hours."]}}